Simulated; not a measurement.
{"formula": "MgZrGa2", "space_group": "P4/mmm", "property": "relaxed structure and formation energy", "method": {"name": "r²SCAN", "program": "dft", "known_error": "On alloys and other crystals with few anions or none in our tests, it missed measured formation enthalpies by 0.05 eV per atom and volumes by 1.5% on average. Its competing phases and elements may have used one too. Put on one zero, their energies agreed within 0.13 meV per atom in nine of ten, but about one magnetic run in fifty ended in another state."}, "notes": ["A learned potential took the relaxation's first steps, and DFT finished it. No distortion of lower symmetry was looked for, except any that an order of spins or orbitals brings, so the crystal may be unstable against one.", "The hull is built from a list of measured and predicted phases of these elements, in the same method. Most of those were relaxed by a learned potential and then loosely by DFT, which in a few left the potential's cell as it was.", "In our tests the cohesive energies of 22 transition metals missed by 0.4 eV per atom on average, and a compound carries its elements' errors in proportion.", "The states at the Fermi level are averaged over about 0.1 eV.", "The formation energy is relative to hcp Mg, ω-Zr (lower in r²SCAN than its usual form) and α-Ga.", "Our list of phases has no other structure of this formula, so none was compared."], "values": {"formation_energy_eV_per_atom": -0.483, "energy_above_hull_meV_per_atom": 8, "cohesive_energy_eV_per_atom": 3.75, "band_gap_eV": 0.0, "states_at_fermi_level_per_eV_per_atom": 0.27, "unenhanced_sommerfeld_coefficient_mJ_per_K2_per_mol_of_atoms": 0.64, "density_g_per_cm3": 5.93, "volume_Å3_per_atom": 17.83, "magnetic_order": "none", "dimensions_of_bonding": 3, "is_polar": false, "nearest_neighbours_Å": {"Mg–Ga": 2.91, "Zr–Ga": 2.91}, "neighbours": {"Mg": "8 Ga at 2.91 Å and 4 Zr at 2.99 Å [cuboctahedron]", "Zr": "8 Ga at 2.91 Å and 4 Mg at 2.99 Å [cuboctahedron]", "Ga": "4 Mg at 2.91 Å, 4 Zr at 2.91 Å and 4 Ga at 2.99 Å [cuboctahedron]"}, "lowest_mixture_of_other_formulas": [{"formula": "Zr3Ga5", "space_group": "Cmcm", "share_of_atoms": 0.4, "formation_energy_eV_per_atom": -0.673, "structure_is_from": "the Materials Project"}, {"formula": "Mg5Ga2", "space_group": "Ibam", "share_of_atoms": 0.35, "formation_energy_eV_per_atom": -0.142, "structure_is_from": "the Materials Project"}, {"formula": "Zr2Ga3", "space_group": "Fdd2", "share_of_atoms": 0.25, "formation_energy_eV_per_atom": -0.686, "structure_is_from": "the Materials Project"}], "energy_above_that_mixture_meV_per_atom": 8}, "structure": {"cell": {"a": 4.222, "c": 4.002}, "sites": [["Mg", "1a", 0, 0, 0], ["Zr", "1c", 0.5, 0.5, 0], ["Ga", "2e", 0, 0.5, 0.5]], "relaxed_in": "r²SCAN", "before_relaxation": {"source": "a calculated one from the Open Quantum Materials Database", "space_group": "P4/mmm", "cell": {"a": 4.234, "c": 4.003}, "sites": [["Mg", "1a", 0, 0, 0], ["Zr", "1c", 0.5, 0.5, 0], ["Ga", "2e", 0, 0.5, 0.5]]}}, "notes_on_the_results": {"notes": ["The relaxed crystal is itself among the listed phases, one from OQMD.", "No lower state came from starting with parallel or opposed spins."]}, "run_times": {"relaxation_and_ground_state": ["The learned potential PET-MAD, first guess at the structure, which DFT may not use (4 atoms): 10 s on 4 vCPUs (AMD EPYC).", "r²SCAN single point, 9 runs: from 5 s (4 atoms, 432 k-points, light settings) to 12 s (8 atoms, 216 k-points, spin-polarised, light settings) on 4 vCPUs (AMD EPYC), summing to 75 s.", "r²SCAN relaxation (4 atoms, 500 k-points, 5 steps): 9 s on 4 vCPUs (AMD EPYC).", "r²SCAN relaxation (4 atoms, 2,816 k-points, 4 steps): 13 s on 16 vCPUs (AMD EPYC).", "r²SCAN single point with band energies (4 atoms, 588 k-points, bands at 283 k-points): 11 s on 4 vCPUs (AMD EPYC).", "Together these used 10 vCPU-minutes."]}}